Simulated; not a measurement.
{"formula": "Cu2TeS3", "space_group": "Cc", "property": "band gap", "method": {"name": "HSE06, without phonons or spin–orbit coupling, but for the values that name the coupling", "program": "dft", "known_error": "In our tests on 80 compounds of Cu or Ag, HSE06 missed the measured gap by 0.35 eV on average, and was usually too narrow."}, "notes": ["HSE06's band edges were sought on its k-mesh, at points where the ground state's bands lie at or near their edges, and where its own levels pointed to a narrower gap. So a place that symmetry doesn't fix is usually taken from those bands, and is only rough.", "The change that spin–orbit coupling makes to the gap is from HSE06 made self-consistent with it.", "Coordinates of k are in the reciprocal axes of the conventional cell."], "values": {"band_gap_eV": 1.55, "gap_type": "indirect", "valence_top_at": "Γ", "conduction_bottom_at": "near k = (0.73, 0, −0.37)", "least_direct_gap_eV": 1.9, "least_direct_gap_at": "Γ", "band_gap_with_spin_orbit_eV": 1.47, "least_direct_gap_with_spin_orbit_eV": 1.82}, "structure": {"cell": {"a": 6.412, "b": 10.98, "c": 7.232, "beta": 108.11}, "sites": [["Cu", "4a", 0, 0.0588, 0], ["Cu", "4a", 0.0409, 0.2603, 0.5118], ["Te", "4a", 0.0145, 0.3691, 0.975], ["S", "4a", 0.3651, 0.058, 0.04], ["S", "4a", 0.4012, 0.3977, 0.1589], ["S", "4a", 0.4087, 0.281, 0.6783]], "relaxed_in": "r²SCAN", "starting_structure": "a calculated one from the Alexandria database"}, "ground_state": {"method": "r²SCAN", "program": "dft", "energy_above_hull_meV_per_atom": 57, "band_gap_eV": 0.85, "band_gap_with_spin_orbit_eV": 0.78, "magnetic_order": "none"}, "run_times": {"this_property": ["HSE06 single point with band energies, 2 runs (12 atoms): 21 s (18 k-points, bands at 1 k-point) and 61 s (63 k-points, bands at 10 k-points) on 16 vCPUs (AMD EPYC).", "HSE06+SOC single point with band energies (12 atoms, 18 k-points, bands at 1 k-point): 2.3 min on 16 vCPUs (AMD EPYC).", "Together these used 59 vCPU-minutes."]}}